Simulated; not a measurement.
{"formula": "C28H34Cl4Cu2N4O2", "space_group": "P1", "property": "Bader charges", "method": {"name": "r²SCAN+rVV10, with Bader's analysis of the density", "program": "our DFT code", "known_error": "In our tests on over 100 crystals, our DFT code's and VASP's mean charges of an element differed by 0.01 e in the median, and by about 0.3 e at most, in perchlorates, where our DFT code's match a calculation with all the electrons."}, "notes": ["Sites are numbered by element in the order of the structure's list, and are given only where an element's atoms differ by 0.05 e or more.", "A Bader charge is not an oxidation state: in a salt it's usually smaller, and in an alloy it also counts how the atoms share the space.", "Our own script averages the atoms' charges, and gives any maximum of the density on a bond between two like atoms of a non-metal or metalloid to those atoms.", "The remaining notes are on the crystal's structure and ground state.", "r²SCAN binds monovalent Cu in oxides too weakly against divalent Cu and the metal, by about 0.1 eV for each Cu atom in our test against measurement. So it makes Cu₂O unstable against CuO and Cu, though the real one is stable. r²SCAN binds monovalent Cu in halides too weakly against divalent Cu and the metal, by 0.3 to 0.5 eV for each Cu atom in our tests against measurement. So it makes the real CuCl, CuBr and CuI unstable, and halides with less Cu too stable.", "Without a U, the gap in r²SCAN+rVV10 of a compound with moments on an open d shell can be several times too narrow.", "r²SCAN+rVV10 can choose the wrong magnetic order, or give one to a crystal that really has none."], "values": {"mean_charges_e": {"N": -1.3, "H": 0.1, "Cu": 1.07, "C": 0.16, "O": -1.22, "Cl": -0.64}, "charges_of_unlike_sites_e": {"H1": 0.0, "H2": 0.0, "H3": 0.0, "H4": 0.11, "H5": 0.15, "H6": 0.0, "H7": 0.13, "H8": 0.02, "H9": 0.03, "H10": 0.0, "H11": 0.07, "H12": 0.08, "H13": -0.02, "H14": -0.01, "H15": 0.04, "H16": 0.0, "H17": 0.12, "H18": 0.15, "H19": 0.03, "H20": 0.11, "H21": 0.0, "H22": 0.01, "H23": 0.61, "H24": 0.6, "H25": 0.0, "H26": 0.04, "H27": 0.0, "H28": 0.01, "H29": 0.0, "H30": 0.0, "H31": 0.04, "H32": 0.01, "H33": 0.6, "H34": 0.61, "C1": 0.06, "C2": 0.61, "C3": 0.02, "C4": 0.0, "C5": -0.02, "C6": 0.02, "C7": 0.0, "C8": 0.01, "C9": 0.02, "C10": -0.03, "C11": 0.0, "C12": 0.06, "C13": 0.02, "C14": -0.02, "C15": 0.61, "C16": 0.54, "C17": -0.02, "C18": 0.55, "C19": 0.01, "C20": -0.01, "C21": 0.56, "C22": 0.56, "C23": 0.54, "C24": -0.01, "C25": 0.01, "C26": -0.03, "C27": -0.02, "C28": 0.53}, "mean_basin_volumes_Å3": {"N": 12.8, "H": 6.1, "Cu": 11.9, "C": 8.8, "O": 19.0, "Cl": 29.1}}, "structure": {"cell": {"a": 5.588, "b": 6.86, "c": 19.121, "alpha": 90.64, "beta": 93.79, "gamma": 104.31}, "sites": [["N", "1a", -0.0056, -0.0072, 0.0007], ["N", "1a", 0.0104, 0.0779, 0.1342], ["N", "1a", 0.6369, 0.9129, 0.2185], ["N", "1a", 0.6629, 0.9752, 0.3529], ["H", "1a", 0.0548, 0.6394, 0.5514], ["H", "1a", 0.0539, 0.4913, 0.67], ["H", "1a", 0.043, 0.2342, 0.68], ["H", "1a", 0.1707, 0.0353, 0.9094], ["H", "1a", 0.2005, 0.2344, 0.221], ["H", "1a", 0.1525, 0.0201, 0.6191], ["H", "1a", 0.2219, 0.2893, 0.3318], ["H", "1a", 0.201, 0.9595, 0.531], ["H", "1a", 0.2225, 0.6981, 0.8795], ["H", "1a", 0.296, 0.4975, 0.7728], ["H", "1a", 0.3252, 0.4866, 0.4646], ["H", "1a", 0.3054, 0.4766, 0.9031], ["H", "1a", 0.3327, 0.9966, 0.7561], ["H", "1a", 0.4065, 0.3695, 0.5888], ["H", "1a", 0.4562, 0.28, 0.4632], ["H", "1a", 0.4284, 0.7753, 0.6659], ["H", "1a", 0.4226, 0.7014, 0.0226], ["H", "1a", 0.4459, 0.7579, 0.1317], ["H", "1a", 0.4716, 1.0163, 0.843], ["H", "1a", 0.5034, 0.8973, 0.4454], ["H", "1a", 0.6628, 0.6459, 0.6803], ["H", "1a", 0.6463, 0.1221, 0.7738], ["H", "1a", 0.7559, 0.5724, 0.3207], ["H", "1a", 0.5991, 0.481, 0.2536], ["H", "1a", 0.7452, 0.4784, 0.7621], ["H", "1a", 0.7406, 0.4539, 0.8548], ["H", "1a", 0.7412, 0.9109, 0.6775], ["H", "1a", 0.7146, 0.0131, 0.563], ["H", "1a", 0.7392, 0.5187, 0.554], ["H", "1a", 0.7671, 0.3098, 0.6597], ["H", "1a", 0.8987, 0.4899, 0.4793], ["H", "1a", 0.9969, 0.839, 0.7969], ["H", "1a", 1.0528, 0.4997, 0.0963], ["H", "1a", 0.8951, 0.4065, 0.0296], ["Cu", "1a", 0.2527, 0.1903, 0.0615], ["Cu", "1a", 0.3989, 0.789, 0.2903], ["C", "1a", -0.0092, 0.3254, 0.5712], ["C", "1a", 0.0315, 0.1275, 0.2018], ["C", "1a", 0.0657, 0.2036, 0.3583], ["C", "1a", 0.0721, 0.2106, 0.4309], ["C", "1a", 0.1387, 0.0638, 0.5647], ["C", "1a", 0.2469, 0.2911, 0.5544], ["C", "1a", 0.291, 0.3268, 0.4769], ["C", "1a", 0.3735, 0.6225, 0.8795], ["C", "1a", 0.4476, 0.5957, 0.8052], ["C", "1a", 0.5012, 0.9929, 0.7881], ["C", "1a", 0.5902, 0.7437, 0.9248], ["C", "1a", 0.5808, 0.801, 0.7736], ["C", "1a", 0.5859, 0.7742, -0.0037], ["C", "1a", 0.6053, 0.7805, 0.6951], ["C", "1a", 0.615, 0.8647, 0.1508], ["C", "1a", 0.6666, 0.9858, 0.4226], ["C", "1a", 0.7029, 0.5433, 0.8105], ["C", "1a", 0.7915, 0.8992, 0.0329], ["C", "1a", 0.8172, 0.7744, 0.8172], ["C", "1a", 0.8074, 0.8314, 0.8925], ["C", "1a", 0.8034, 0.9464, 0.1075], ["C", "1a", 0.8441, 0.0441, 0.2453], ["C", "1a", 0.8601, 0.081, 0.3209], ["C", "1a", 0.8668, 0.0998, 0.4636], ["C", "1a", 0.8823, 0.1035, 0.5417], ["C", "1a", 0.9146, 0.5008, 0.5364], ["C", "1a", 0.9633, 0.3395, 0.6497], ["C", "1a", 1.0016, 0.9581, 0.9322], ["O", "1a", 0.0667, 0.4558, 0.0485], ["O", "1a", 0.5846, 0.5238, 0.3015], ["Cl", "1a", 0.099, 0.6344, 0.2094], ["Cl", "1a", 0.1294, 0.7158, 0.3754], ["Cl", "1a", 0.5275, 0.2518, 0.9771], ["Cl", "1a", 0.5491, 0.3567, 0.1412]], "relaxed_in": "r²SCAN+rVV10", "starting_structure": "a measured one from the Crystallography Open Database"}, "ground_state": {"method": "r²SCAN+rVV10", "program": "our DFT code", "energy_above_hull_meV_per_atom": 190, "magnetic_order": "ferrimagnetic"}, "notes_on_the_results": {"notes": ["The basins leave out 3% of the cell, where the density is under 0.001 electrons per bohr³.", "The remaining notes are on the crystal's structure and ground state.", "Its volume ends 6% smaller than in the measured structure from which it began. The calculation leaves out thermal and zero-point expansion.", "Its opposed Cu moments are equal, as in an antiferromagnet, and it counts as ferrimagnetic only because no symmetry relates their sites."]}, "run_times": {"this_property": ["Our DFT code, r²SCAN+rVV10 single point with Bader charges (74 atoms, 60 k-points, spin-polarised): 5.3 min on 16 vCPUs (Intel Xeon)."]}}